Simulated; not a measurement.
{"formula": "Sr2YbReO6", "space_group": "Fm-3m", "property": "vacancy", "of": {"defect": "Sr vacancy", "charge": 0}, "method": {"name": "r²SCAN supercell, relaxed in a fixed cell", "program": "dft", "known_error": "In 25 pure metals the vacancy's energy was 0.3 eV from the measured one on average and up to 1.1 eV off; no alloy or metallic compound was checked, and of magnetic compounds only two oxides, whose O vacancies were 0.3 and 0.9 eV too high."}, "notes": ["The values leave out spin–orbit coupling.", "The remaining notes are on the crystal's structure and ground state.", "A real form can lie above another if it is made at high pressure or temperature. DFT can also misrank two forms, as r²SCAN puts rutile above anatase, and hcp Co above bcc.", "r²SCAN binds trivalent Yb too weakly, by about 0.6 eV for each Yb atom beyond its usual error, and divalent YbCl₂ by 0.4, in our tests against measurement. It also puts Yb's filled 4f levels too high, which narrows the gap of a compound of divalent Yb or closes it.", "r²SCAN can give a metal moments that are too large, or that the real one lacks, and can choose the wrong order."], "caution": "The crystal's structure or ground state is in some doubt; see the notes after the results.", "values": {"formation_energy_with_its_atom_put_in_its_element_eV": null, "element_as": null, "change_of_net_moment_muB": null}, "structure": {"cell": {"a": 8.214}, "sites": [["Sr", "8c", 0.25, 0.25, 0.25], ["Yb", "4a", 0, 0, 0], ["Re", "4b", 0.5, 0.5, 0.5], ["O", "24e", 0.2645, 0, 0]], "relaxed_in": "r²SCAN", "starting_structure": "a calculated one from the Materials Project"}, "ground_state": {"method": "r²SCAN", "program": "dft", "energy_above_hull_meV_per_atom": 42, "magnetic_order": "ferrimagnetic", "kind_of_order_is_decided_in_this_method": false}, "notes_on_the_results": {"notes": ["Its energy isn't settled. Its run on the final, finer k-points didn't finish, which leaves only its energy on the relaxation's. The crystal itself has a lower form, into which the defect lets it relax. With the atom put back, the supercell of 60 atoms relaxes to 31 meV per atom under the crystal, or 1.86 eV in all. There O has moved furthest, by 0.45 Å, and to within 0.1 Å the space group is C2/m. In a supercell of 60 atoms that repeats every 10.1 Å, the calculation gave 4.23 eV for the vacancy, against fcc Sr (space group Fm-3m, ferromagnetic in r²SCAN, unlike the real metal; the moments lower that metal by about 8 meV per Sr atom). The vacancy is set against the supercell relaxed without it, which lies 1.86 eV under the undistorted crystal. The cell's net moment changed by −2.00 μB. A lone vacancy's energy in this crystal may be very different, so nothing here counts as a value. A learned potential (PET-OMat) finds the crystal itself ready to distort, as DFT does, so DFT started from the undistorted crystal. Other minima weren't looked for, and one may be lower.", "The remaining notes are on the crystal's structure and ground state.", "The crystal lies 42 meV per atom above another structure of this formula, one built by analogy with a form of Sr₂CaReO₆, in space group P2_1/c.", "The magnetic order is undecided, since the lowest states are too close to rank with confidence.", "A distortion to a lower symmetry strains the crystal by up to 0.2%, which is averaged out in the structure that is given.", "With an open 4f shell on Yb, the crystal may really have a gap: in our tests r²SCAN left none in NaYbS₂, to which HSE06 gave 2.2 eV.", "The ground state leaves out spin–orbit coupling, which is strong on Re, and can change or remove the moments, and with them the order and any gap."]}, "run_times": {"this_property": ["The learned potential PET-OMat, relaxations of a supercell with a vacancy (59 atoms, 1 defect position): 64 s on 16 vCPUs (AMD EPYC).", "r²SCAN relaxation in a fixed cell, 2 runs (3×3×3 k-mesh, spin-polarised): 2.5 min (60 atoms, 6 steps) and 4.0 min (59 atoms, 13 steps) on 16 vCPUs (AMD EPYC).", "r²SCAN single point, 2 runs (spin-polarised): 1.9 min (10 atoms, 1,152 k-points) and 2.1 min (60 atoms, 3×3×3 k-mesh) on 16 vCPUs.", "r²SCAN single point (10 atoms, 162 k-points, spin-polarised): 37 s on 4 vCPUs (AMD EPYC).", "r²SCAN single point, with its SCF unconverged, 2 runs (59 atoms, 192 k-points, spin-polarised): 2.6 to 3.4 h each on 16 vCPUs (AMD EPYC).", "r²SCAN single point, out of memory (59 atoms, 192 k-points, spin-polarised): 2 s on 32 vCPUs (AMD EPYC).", "Together these used 98 vCPU-hours.", "Its runs, timed or not, include those on the perfect crystal, but not any shared ones behind its element's energy."]}}